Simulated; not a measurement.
{"formula": "CsCd2InBr8", "space_group": "P-1", "property": "orbital make-up of the electronic states", "method": {"name": "r²SCAN+rVV10, with Löwdin's projections of the states", "program": "our DFT code", "known_error": "In our tests on 61 crystals, our DFT code and VASP agreed within 0.05 eV on a centre and 1 point on a share nine times in ten, but another choice of orbitals often changes a share by 10 to 60% of itself, and typically moves a centre by 0.1 eV, or by 0.3 for an early metal's d and 0.7 for a metal's p."}, "notes": ["Our DFT code projects the states on free atoms' orbitals, made orthogonal by Löwdin's method, and our own script averages over energy, so counts and shares are approximate.", "A shell's centre is the mean energy of the middle 80% of its filled states, over all its element's atoms, and its marks are the means around their 10% and 90% points. Its count includes its share of the bonds, so a formally empty shell has one too.", "In our tests against measurement (in arXiv:1505.05245 and arXiv:2007.11150), r²SCAN put the d states of Zn and Cd 1.6 to 3.2 eV too high.", "Energies are from the valence-band top, and states are counted down to −17 eV. A shell may have gaps between its marks, so its centre is a mean and needn't be a level. Weight in a distant band can pull a mark far out, and the centre too.", "The shares of the highest filled and the lowest empty state are means over any states that are degenerate with them. Those within 0.3 eV can differ, since a flatter band nearby can outweigh that state.", "The rest of the states lies in shells that aren't named, such as most elements' outer s, or in no orbital, as between the atoms. Most metals' empty p shells aren't projected on, so their neighbours' counts and shares take in part of that weight.", "The empty d shell of Cs isn't projected on, so the other atoms' shares take in part of that weight.", "These states are calculated without spin–orbit coupling, which would split Br 4p, Cs 5p and In 5p.", "The remaining notes are on the crystal's structure and ground state.", "The gap of a halide in r²SCAN+rVV10 is typically 25 to 35% too narrow, by our tests."], "structure": {"cell": {"a": 6.629, "b": 6.939, "c": 9.189, "alpha": 76.39, "beta": 79.66, "gamma": 83.41}, "sites": [["Cs", "1a", 0, 0, 0], ["Cd", "2i", 0.4937, 0.4992, 0.2186], ["In", "1g", 0, 0.5, 0.5], ["Br", "2i", 0.1048, 0.5618, 0.7657], ["Br", "2i", 0.2366, 0.7807, 0.3298], ["Br", "2i", 0.3181, 0.2395, 0.4782], ["Br", "2i", 0.4572, 0.2324, 0.0586]], "relaxed_in": "r²SCAN+rVV10", "starting_structure": "a calculated one from the Alexandria database"}, "values": {"filled_shells": {"Cs 5p": {"electrons_per_atom": 6.0, "centre_eV": -6.64, "lower_mark_eV": -6.7, "upper_mark_eV": -6.6}, "Cd 4d": {"electrons_per_atom": 10.0, "centre_eV": -7.17, "lower_mark_eV": -7.3, "upper_mark_eV": -7.0}, "In 5s": {"electrons_per_atom": 0.9, "centre_eV": -5.75, "lower_mark_eV": -14.0, "upper_mark_eV": -4.6}, "In 5p": {"electrons_per_atom": 1.5, "centre_eV": null, "lower_mark_eV": null, "upper_mark_eV": -2.0}, "Br 4p": {"electrons_per_atom": 5.5, "centre_eV": -1.41, "lower_mark_eV": -3.3, "upper_mark_eV": -0.3}}, "shares_within_0.3_eV_of_the_valence_band_top_percent": {"Br 4p": 97, "Cd 4d": 2, "the rest": 1}, "shares_within_0.3_eV_of_the_conduction_band_bottom_percent": {"In 5s": 42, "Br 4p": 36, "the rest": 22}, "shares_of_the_highest_filled_state_percent": {"Br 4p": 96, "Cd 4d": 3, "the rest": 1}, "shares_of_the_lowest_empty_state_percent": {"In 5s": 37, "Br 4p": 30, "the rest": 34}}, "ground_state": {"method": "r²SCAN+rVV10", "program": "our DFT code", "energy_above_hull_meV_per_atom": 51, "magnetic_order": "none"}, "notes_on_the_results": {"notes": ["Part of In 5p lies far down, among the s bands, which pull its lower mark down to −14.0 eV, and can pull its centre too, which comes out at −6.52 eV, so neither is given as a value.", "The highest energy at which Cs 5p holds most of the states is −6.57 eV, and the next band begins 1.50 eV above that."]}, "run_times": {"this_property": ["Our DFT code, r²SCAN+rVV10 single point with density of states (12 atoms, 48 k-points, 567-point k-mesh for the density of states): 72 s on 16 vCPUs (Intel Xeon)."]}}